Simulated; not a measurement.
{"formula": "TiSe", "space_group": "P-6m2", "property": "optical response and colour of a metal", "method": {"name": "r²SCAN", "program": "dft", "known_error": "In our tests on 21 metals, its reflectance near 633 nm missed the measured one by 4 percentage points in the median, but by 19 to 28 in copper, TiN and AuAl₂, and in an earlier test by 38 in VN."}, "notes": ["The spectrum is that of independent particles, without local fields or spin–orbit coupling. The free electrons' damping isn't calculated, but taken as 0.1 eV. The transitions between bands are smeared by 0.1 eV, and their lifetimes, which would smooth peaks and dips, are left out.", "A reflectance is a flat surface's at normal incidence, and the colour is that of its mirror reflection in daylight. They and ε are means over polarisations. The film is free-standing and has that mean ε, and the sunlight is AM1.5G. The sphere is far smaller than the wavelength, and a value for a range is a mean over photon energy."], "caution": "Some of these results are doubtful; see the notes after them.", "structure": {"cell": {"a": 3.418, "c": 3.38}, "sites": [["Ti", "1a", 0, 0, 0], ["Se", "1d", "1/3", "2/3", 0.5]], "relaxed_in": "r²SCAN", "starting_structure": "a calculated one from the Open Quantum Materials Database"}, "values": {"unscreened_plasma_energy_of_free_electrons_eV": null, "polarisation_of_plasmon_and_onset": "none, as they are those of the mean ε", "lowest_plasmon_eV": null, "interband_onset_eV": null, "reflectance_percent": {"450 nm": 44, "550 nm": 49, "633 nm": 47, "650 nm": 47}, "permittivity_at_633_nm": {"ε1": 8.3, "ε2": 16}, "interband_ε2": {"0.5 eV": 24, "0.75 eV": 22, "1 eV": 26, "1.25 eV": 30, "1.5 eV": 22, "2 eV": 17, "3 eV": 10, "5 eV": 11}, "colour_CIELAB": {"L*": 75, "a*": -3, "b*": 5, "C*": 6}, "sunlight_absorbed_by_an_opaque_piece_percent": 51, "daylight_through_a_10_nm_film_percent": 25, "width_of_hyperbolic_range_eV": 0.0, "absorption_of_a_small_sphere_in_water_um2_per_um3": {"400 to 700 nm": 15, "700 to 1350 nm": 4.4}, "mean_interband_ε2_from_800_to_2500_nm": 25}, "ground_state": {"method": "r²SCAN", "program": "dft", "energy_above_hull_meV_per_atom": 0, "magnetic_order": "none"}, "notes_on_the_results": {"notes": ["In this method it is a semimetal, whose few free carriers depend on how the Fermi level is smeared. Their plasma energy comes out about 1.2 eV (1.2 across c and 1.3 along c), which is too rough to count as a value, and the plasmon gets none either.", "Up to 8 eV, the mean ε₂ of the transitions between bands has local peaks of 30 at 1.2 eV, 11 at 3.8 eV and 12 at 5.0 eV. It is already over 1 at 0.3 eV, the lowest energy that is looked at, so no onset is given.", "At 633 nm, depending on the polarisation, it reflects 49% across c and 45% along c, a contrast of 4 points.", "Between 0.5 and 5 eV, a small sphere of it in water absorbs with its most prominent peak at 3.13 eV, where its cross-section for each volume is 27 μm² per μm³ and ε is 1.2 + 9.4i for the polarisation that absorbs most. By 5 eV that cross-section has risen further, to 38. The sphere's plasmon needs ε₁ near −3.5 and a small ε₂.", "From 4.72 eV to 5.36 eV, ε₁ is negative for one polarisation and positive for another, and that is the widest of several such stretches. But to count as hyperbolic it has to be larger in size than ε₂ in both, and no such range is 0.05 eV wide. Within that stretch it comes nearest at 5.16 eV, where ε is 2.1 + 12i across c and −0.86 + 10i along c."]}, "run_times": {"this_property": ["r²SCAN single point with independent-particle optics (2 atoms, 13×13×13 k-mesh, 16 empty bands): 6.7 min on 4 vCPUs (AMD EPYC)."]}}